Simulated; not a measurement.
{"material": "amorphous N₅₃Si₄₂O₅ at 2.909 g/cm³", "nominal_atomic_percent": {"N": 53.0, "O": 5.0, "Si": 42.0}, "how_its_cells_were_made": "Learned potentials (NEPs) cooled 6 melts of about 100 atoms (starting temperature 4700 to 5700 K) at 33 to 40 K/ps, at the stated density. Of several coolings of each, the amorphous one of lowest energy was annealed by the learned potential PET-MAD. The amorphous ones were 1 from NEP89 and 5 from the NEP fitted to PBEsol. VASP, in r²SCAN+rVV10 without spin, then relaxed each glass's atoms at 0 K. Springs hindered gas molecules from forming while it was hot. The density is an input. So fast a quench leaves far more dangling bonds than a real film has, and the composition may really crystallise or unmix.", "cell": "Number 2 of 6. One cell's values scatter about the glass's.", "atoms_in_the_cell": {"N": 54, "O": 5, "Si": 43}, "structure": {"method": "A learned potential's quench, last relaxed in r²SCAN+rVV10 by our DFT code.", "cubic_cell_side_angstrom": 10.528, "positions_angstrom": {"N": [[5.57, 4.67, 4.46], [2.16, 2.54, 0.89], [8.89, 9.53, 0.24], [7.05, 6.54, 4.6], [0.48, 3.21, 5.61], [8.98, 5.47, 2.07], [7.32, 7.89, 2.27], [3.43, 10.09, 3.16], [4.15, 2.59, 2.97], [7.28, 4.9, 6.81], [8.56, 8.91, 5.08], [5.45, 2.4, 0.43], [9.02, 0.05, 2.71], [5.79, 9.09, 4.37], [8.38, 3.74, 4.43], [0.75, 9.49, 4.19], [0.96, 10.41, 1.35], [8.84, 10.19, 7.82], [0.02, 4.31, 0.18], [4.53, 10.21, 10.32], [7.76, 2.27, 6.85], [7.2, 0.78, 9.36], [7.14, 1.21, 4.19], [7.91, 7.57, 7.69], [6.35, 5.16, 0.91], [7.85, 3.52, 9.64], [1.84, 1.74, 4.11], [1.4, 0.56, 6.6], [4.01, 7.0, 3.85], [9.63, 1.07, 5.1], [2.03, 5.46, 1.95], [6.46, 8.44, 10.27], [7.96, 2.78, 1.86], [3.89, 8.68, 8.43], [1.14, 6.64, 4.47], [6.06, 0.37, 6.7], [3.87, 7.04, 0.17], [10.04, 1.52, 10.12], [3.06, 8.74, 5.76], [0.25, 3.6, 2.83], [0.36, 8.27, 6.67], [4.19, 3.25, 6.27], [3.8, 1.16, 7.91], [4.45, 0.93, 5.03], [6.1, 6.29, 9.01], [5.2, 6.9, 6.43], [8.54, 6.68, 10.49], [1.94, 0.54, 9.32], [1.92, 3.34, 7.84], [2.72, 4.46, 4.31], [2.0, 8.0, 2.29], [9.71, 3.55, 8.11], [2.66, 6.18, 6.97], [6.68, 0.16, 1.48]], "O": [[3.97, 4.47, 0.65], [4.2, 4.73, 8.76], [9.99, 8.21, 2.37], [0.77, 6.86, 0.18], [0.14, 5.52, 6.82]], "Si": [[9.51, 10.13, 4.28], [2.13, 1.57, 7.9], [7.27, 8.12, 4.05], [0.7, 1.53, 5.41], [6.56, 6.38, 7.36], [3.72, 7.61, 7.02], [8.87, 0.21, 9.55], [7.65, 1.14, 2.51], [1.96, 9.69, 2.51], [0.66, 7.86, 3.42], [5.3, 6.33, 4.78], [4.73, 8.43, 9.98], [1.1, 6.67, 6.27], [3.43, 1.22, 3.73], [4.69, 1.58, 6.58], [7.59, 6.28, 1.43], [1.21, 3.95, 1.4], [2.26, 6.86, 0.95], [9.05, 3.9, 2.79], [2.54, 5.98, 3.57], [9.58, 3.19, 9.78], [1.19, 1.18, 0.18], [9.03, 8.68, 6.89], [9.94, 5.92, 0.54], [6.0, 0.17, 4.99], [7.3, 9.14, 1.05], [8.25, 2.14, 5.2], [4.24, 3.64, 4.5], [9.91, 9.69, 1.56], [0.44, 3.95, 7.12], [4.05, 8.76, 4.24], [7.41, 0.73, 7.64], [3.31, 4.41, 7.47], [8.0, 3.67, 7.85], [4.87, 5.52, 10.19], [1.47, 9.44, 5.96], [7.22, 4.85, 5.05], [3.96, 2.97, 1.23], [1.34, 3.42, 4.14], [5.9, 0.77, 0.05], [3.53, 10.36, 8.95], [6.88, 3.51, 0.58], [7.44, 7.33, 9.38]]}}, "density": {"method": "It's an input.", "g_per_cm3": 2.91}, "pressure": {"method": "The static pressure at that density, in r²SCAN+rVV10 by our DFT code.", "known_error": "It was within 1.5 GPa of VASP's in 19 films. It depends on the quench, and isn't a prediction of a deposited film's stress.", "gpa": -7.1}, "thermal_conductivity": {"method": "Calculated by the harmonic theory of Allen and Feldman, in r²SCAN+rVV10 without spin, by our plane-wave PAW DFT code. That relaxed the cell's atoms again at its volume, to 0.003 eV/Å, and found its force constants by perturbation theory, at 500 eV and the k-point (¼, ¼, ¼). They were interpolated to 4×4×4 wavevectors, with the long-ranged forces of the Born charges. A mode's diffusivity sums its couplings to the others by the heat flux, and we gave that sum's delta function a Gaussian's standard deviation of 1.8 meV, which is four spacings of the lower half of the modes. The modes have Bose–Einstein statistics, and the structure is frozen at every temperature. Anharmonicity, the long free paths of sound waves, any electrons' heat and a film's interfaces are left out.", "known_error": "It failed its check, and can read far too low. For 17 films of silicon nitride, silicon and carbon at room temperature, it gave a median 0.7 of the measured value, and 0.4 to 1.0 for eight in ten. It told them apart no better than one constant does. Hydrogenated silicon came out at a third of the measured value, and a bulk diamond-like carbon at under a tenth. Three carbon films read 0.8 to 1.5 at room temperature, and 0.4 to 0.9 at 100 K.", "cautions": ["Some of these results are doubtful; see the notes after them."], "at_300_k_w_per_m_k": 1.45, "along_x_y_and_z_at_300_k_w_per_m_k": [1.4, 1.61, 1.35], "by_temperature_w_per_m_k": {"100 K": 0.512, "150 K": 0.845, "200 K": 1.11, "250 K": 1.31, "300 K": 1.45, "400 K": 1.65, "500 K": 1.77, "600 K": 1.84}, "notes_on_the_results": {"cautions": ["In this cell, halving or doubling the Gaussian changes the value at 100 K by 23%."]}}, "dielectric_response": {"method": "Perturbation theory in r²SCAN+rVV10 by our DFT code, on a shifted 2×2×2 mesh, with the ions' part from the harmonic modes at Γ. One soft mode can dominate that part in a cell.", "known_error": "These weren't checked against measurements, and defect levels in a quenched cell's gap can inflate them. In 16 cells the electronic constant was a median 7% above that of a method in VASP, and the static one 11%.", "electronic_dielectric_constant": 4.0, "static_dielectric_constant": 8.12, "mean_born_charges_e": {"N": -2.43, "O": -2.04, "Si": 3.29}}, "run_times": ["r²SCAN+rVV10 relaxation, perturbation theory with a field and Allen–Feldman sums in our DFT code (102 atoms): 401 s on 16 vCPUs (AMD EPYC)."]}